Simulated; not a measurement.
{"formula": "K2NiPuO6", "space_group": "I4/mmm", "property": "orbital make-up of the electronic states", "method": {"name": "r²SCAN+U (U = 2.4 eV on Ni and 1 eV on Pu), with Löwdin's projections of the states", "program": "dft", "known_error": "We haven't tested it with a U on an f shell, and without a U another choice of orbitals often changes a share by 10 to 60% of itself, and typically moves a centre by 0.1 eV, or by 0.3 for an early metal's d and 0.7 for a metal's p."}, "notes": ["The DFT code projects the states on free atoms' orbitals, made orthogonal by Löwdin's method, and our own script averages over energy, so counts and shares are approximate.", "A shell's centre is the mean energy of the middle 80% of its filled states, over all its element's atoms, and its marks are the means around their 10% and 90% points. Its count includes its share of the bonds, so a formally empty shell has one too.", "What a shell has below the lowest energy that is counted, as in the 2s bands of N, O and F, is left out, so its count can be short.", "Energies are from the valence-band top, and states are counted down to −12 eV, or −17 for K 3p. A shell may have gaps between its marks, so its centre is a mean and needn't be a level. Weight in a distant band can pull a mark far out, and the centre too.", "The U lowers the filled states of the shell that it acts on and raises the empty ones, so these figures depend on its size.", "In reality the 5f states of Pu are much changed by spin–orbit coupling and by correlation, which are left out, so their figures are only a rough guide.", "The shares of the highest filled and the lowest empty state are means over any states that are degenerate with them. Those within 0.3 eV can differ, since a flatter band nearby can outweigh that state.", "The rest of the states lies in shells that aren't named, such as most elements' outer s, or in no orbital, as between the atoms. Most metals' empty p shells aren't projected on, so their neighbours' counts and shares take in part of that weight.", "The d shell of Pu is wide enough to take in part of the neighbours' states, so its weight in the filled states can be too high.", "The remaining notes are on the crystal's structure and ground state.", "The ground state's two gaps alone don't show whether spin–orbit coupling has inverted the bands.", "In our tests on oxides, the gap in r²SCAN with a U missed measured ones by 0.5 eV on average, and was about as often too wide as too narrow.", "r²SCAN+U can choose the wrong magnetic order, or give one to a crystal that really has none.", "With a U, an order of the d orbitals can distort a crystal far more than it really does."], "caution": "The crystal's structure or ground state is in some doubt; see the notes after the results.", "values": {"filled_shells": {"K 3p": {"electrons_per_atom": 5.9, "centre_eV": -11.43, "lower_mark_eV": -11.5, "upper_mark_eV": -11.3}, "Ni 3d": {"electrons_per_atom": 8.0, "centre_eV": -3.69, "lower_mark_eV": -5.3, "upper_mark_eV": -1.3}, "Pu 6d": {"electrons_per_atom": 1.7, "centre_eV": -3.58, "lower_mark_eV": -6.6, "upper_mark_eV": -2.3}, "Pu 5f": {"electrons_per_atom": 4.8, "centre_eV": -2.39, "lower_mark_eV": -3.9, "upper_mark_eV": -1.5}, "O 2p": {"electrons_per_atom": 4.7, "centre_eV": -2.5, "lower_mark_eV": -4.7, "upper_mark_eV": -0.7}}, "shares_within_0.3_eV_of_the_valence_band_top_percent": {"O 2p": 93, "Ni 3d": 2, "Pu 5f": 2, "the rest": 2}, "shares_within_0.3_eV_of_the_conduction_band_bottom_percent": {"O 2p": 47, "Pu 5f": 24, "Ni 3d": 21, "Pu 6d": 1, "the rest": 7}, "shares_of_the_highest_filled_state_percent": {"O 2p": 100}, "shares_of_the_lowest_empty_state_percent": {"O 2p": 38, "Pu 5f": 30, "Ni 3d": 22, "Pu 6d": 2, "the rest": 7}, "other_spins_edge_below_the_valence_band_top_eV": 0.36, "other_spins_edge_above_the_conduction_band_bottom_eV": 1.43, "top_and_bottom_have_opposite_spins": false}, "structure": {"cell": {"a": 5.587, "c": 8.285}, "sites": [["K", "4d", 0, 0.5, 0.25], ["Ni", "2a", 0, 0, 0], ["Pu", "2b", 0, 0, 0.5], ["O", "4e", 0, 0, 0.2705], ["O", "8h", 0.2404, 0.2404, 0]], "relaxed_in": "r²SCAN+U (U = 2.4 eV on Ni and 1 eV on Pu)", "starting_structure": "a calculated one from the Alexandria database"}, "ground_state": {"method": "r²SCAN+U", "program": "dft", "energy_above_hull_meV_per_atom": 107, "magnetic_order": "ferromagnetic"}, "notes_on_the_results": {"notes": ["The highest energy at which K 3p holds most of the states is −11.26 eV, and the next band begins 5.20 eV above that.", "The remaining notes are on the crystal's structure and ground state.", "The crystal's relaxation began in space group Fm-3m with 10 atoms in the primitive cell, and didn't keep that symmetry.", "The ground state's moments on plutonium are the spins alone, without the orbital moments that spin–orbit coupling brings. The real moments on plutonium, and their order, may be quite different, or they may vanish.", "The electrons with a U may settle in several states, and this is the lowest that a search found in this cell."]}, "run_times": {"this_property": ["r²SCAN+U single point with density of states (20 atoms, 144 k-points, 700-point k-mesh for the density of states, spin-polarised): 80 s on 16 vCPUs (Intel Xeon)."]}}